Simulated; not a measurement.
{"property": "capture of carriers at a defect's level", "host": "monoclinic HfO₂", "formula": "HfO2", "space_group": "P2_1/c", "defect": "In on a site of Hf next to Sr on a site of Hf", "symbol": "In_Hf–Sr_Hf", "level": "(-1/-2)", "series": ["Capture at the levels of In_Hf–Sr_Hf in monoclinic HfO₂", "Capture at the (-1/-2) level of In_Hf in monoclinic HfO₂, alone and with a neighbouring defect", "Capture at the (-1/-2) level of Sr_Hf in monoclinic HfO₂, alone and with a neighbouring defect"], "method": "Every value is calculated by DFT, and not measured, in our plane-wave PAW DFT code. Each is under its method's name: the screened hybrid HSE06; DD-r²SCAN, which is r²SCAN with a share of 1/ε∞ = 0.22 of unscreened exact exchange; the middle-range hybrid HISS; or plain r²SCAN, whose gap is too narrow. The cell has 144 sites, on r²SCAN's lattice, with one mean-value k-point and smooth cutoffs centred on 510 eV (HSE06 and HISS) and 540 eV (DD-r²SCAN and r²SCAN). Each charge's start came from a search of many sites, shapes and spins in r²SCAN and HSE06, on an earlier build. HSE06 relaxed those starts. To find two states that a downhill path joins, one charge's structure is then given the other charge and relaxed. Each method relaxed both states at those spins, and followed each along the line through the minima, with closed shells kept unpolarised. Lower electronic states were searched for at both minima's structures, and not at the other points. The points take a looser SCF tolerance than the default, which moved a test's energy by under 0.2 meV. Where the carrier leaves its orbital on the defect, the difference of the two curves is extended as a straight line. Levels have Kumagai and Oba's correction (Phys. Rev. B 89, 195205), and count from that method's own band edges. The ions beyond the cell are added, as a second vibration that a point charge displaces, to the relaxation energies, Huang–Rhys factors, light, barriers and cross-sections. Cross-sections follow Alkauskas, Yan and Van de Walle (Phys. Rev. B 90, 075202), on each method's anharmonic curves. All take HSE06's electron–phonon coupling with the bands within 26 meV of the edge, uncorrected for the cell's charge, and a point charge's Sommerfeld factor at HSE06's harmonic mean mass. That analysis is by our own code. There is no spin–orbit coupling, dispersion term, vibrational entropy or narrowing of the gap by vibrations.", "lab_check": {"result": "This kind missed most of the marks that were set before it was compared with measurements. Only its levels passed. The figures are HSE06's, mostly for Si, Ge and GaN, and no gate oxide or silicon nitride was checked.", "levels": "Passed in HSE06 and DD-r²SCAN, and missed in the other two. 55 of 57 were found, and missed by 0.13 eV on average (10% of the gap), and by up to 0.67. DD-r²SCAN's missed by 0.13, HISS's by 0.18 and r²SCAN's by 0.28. Differences within a host missed by 0.14 eV, which is 90% of their mean size, though those over 0.2 eV had the right sign in 93% of pairs. The only three in oxides (Ga₂O₃ and ZnO) were all about 0.4 eV too shallow (34 to 71% of their depth). HSE06's gaps of GaN and AlN are 8% too narrow, and the other hybrids' 5 to 16% too wide. Oxides' gaps may be further off.", "relaxation_energies": "Missed. 20 were too large by 0.17 eV on average (53% of the measured mean), as an offset and not a factor, and the other hybrids' were larger still. In GaN about 0.07 eV of that comes from how the measured ones are defined. Changes within a host were good to 28%, and those over 0.1 eV had the right sign in 96% of pairs. Ten phonon energies were 37% too low, largely as they leave out the ions beyond the cell.", "light": "Missed. All 16 energies were too low, by 0.45 eV on average (17%; DD-r²SCAN's missed by 12% and HISS's by 11%) and by up to 1.3 in ZnO, though changes over 0.2 eV within a host all had the right sign. Ten widths in GaN were within 11% on average, but their order was unreliable.", "cross_sections": "Missed badly. 30 of 44 got a value. The 16 that release under three times their relaxation energy were off by a median factor of 10, and by up to 10⁵. The other 14 were off by a median factor of about 6,000, and by up to 10¹⁰ or more, nearly all too low, as were all 7 at attractive centres.", "barriers": "Missed. The cross-sections' own had a value for only 11, which missed by 0.02 eV on average, or as much as their size. Of the 16 classical barriers on the curves, 8 were under 0.1 eV, and the rest were 0.12 to 2.3 eV. So a high barrier or a small cross-section here doesn't show that the real capture is slow."}, "known_error": "A random sample, of 69 levels of 25 defects, was repeated in HSE06 in a cell about twice as large, at one k-point. In gaps over 2 eV the levels moved by 0.3% of the gap on average, the relaxation energies by 1.5% of their mean and the barriers by 5% of theirs. In narrower gaps those were 1.3%, 7% and 27%, the last mostly in a few cases. Cross-sections typically moved under twofold, but at worst by over 10⁵ (in Ge). By the later, fuller set of those repeats, about one in nine distances between the minima, and one in seven Huang–Rhys factors, moved by 10% or more. Searching 26 crossings in all coordinates changed their barriers by about 20% of their mean, and lowered 5 by over 0.1 eV. In a small cell, VASP's HSE06 repeated 172 sums of the two relaxation energies to 0.3% of their mean in the wider gaps, and to 0.5% in the narrower. In one more it ended in another electronic state, and was 55% higher. A barrier that rests on an extended curve is rough. Searching 61 defects again, with three times the random moves, found a lower state at 7 of their 183 stable charges (4%).", "definitions": "Q is the mass-weighted distance along the straight line from the higher charge's minimum (x = 0) to the lower's (x = 1). A charge's relaxation energy is its energy at the other's structure above its own minimum. Its phonon energy is from the cell's curvature along Q about that minimum, and its Huang–Rhys factor counts the phonons in its relaxation. A barrier on the curves is the least classical energy at which the two states meet, with the carrier at its band's edge. Tunnelling or a crossing off the line can make a real activation energy far lower, and a repulsive centre's field adds to it. Marcus's is (released − λ)²/4λ, for the mean relaxation energy λ, where the two are within twofold. A capture is inverted if it releases more than the final charge's relaxation energy. Light's energies are vertical ones, between the level and that band's edge. They're given where they lie in the gap and both charges keep the carrier on the defect, and don't show that it glows. A width is at half height, for a Gaussian. It takes one vibration along the line for all those in the cell, and so is narrower than they would give wherever soft and stiff ones both take part. A cross-section is for direct capture by many phonons alone, into one final structure, and is the coefficient over √(3kT/m), with the density-of-states mass. It leaves out capture through excited or hydrogen-like states, other vibrations, Auger capture and light, so a real one can be far larger. The carrier is taken to be in its band, though many oxides trap holes by themselves. A host's atom between the sites, with an empty site beside it, has sometimes just swung aside by about 1 Å, with its bonds whole. A small v is a vacancy.", "notes_with_values_in_HSE06_unless_they_name_another_method": ["In this host HSE06 traps a hole with no defect, about 0.11 eV from its band's edge. So a defect binds one only by as much as its level is deeper than that.", "Some of these results are doubtful; see the notes after them."], "band_gap_eV": {"HSE06": 5.72, "DD-r²SCAN": 6.58, "HISS": 6.58, "r²SCAN": 4.59}, "level_above_valence_band_eV": {"HSE06": 1.72, "DD-r²SCAN": 2.0, "HISS": 2.32, "r²SCAN": 0.71}, "distance_between_the_minima_u½Å": {"HSE06": 4.28, "DD-r²SCAN": 4.31, "HISS": 4.33, "r²SCAN": 4.47}, "longest_move_of_an_atom_Å": {"HSE06": 0.52, "DD-r²SCAN": 0.52, "HISS": 0.55, "r²SCAN": 0.51}, "part_of_each_relaxation_energy_from_ions_beyond_the_cell_eV": 0.28, "states": [{"charge": -1, "net_spin_μB": 0, "structure_in_HSE06": "One O lies between the sites, with 1 O at 1.46 Å, 1 In at 2.10 Å, 2 Hf at 2.11 to 2.74 Å and 1 Sr at 2.77 Å. One In lies 0.41 Å from a 7-fold site of Hf, with 6 O at 2.04 to 2.30 Å. One Sr lies 0.37 Å from a 7-fold site of Hf, with 7 O at 2.26 to 2.77 Å. A 3-fold site of O is empty, 1.10 Å from the O, 2.38 Å from the In and 1.71 Å from the Sr.", "relaxation_energy_eV": {"HSE06": 2.32, "DD-r²SCAN": 2.45, "HISS": 3.02, "r²SCAN": 1.22}, "phonon_energy_meV": {"HSE06": 54, "DD-r²SCAN": 54, "HISS": 58, "r²SCAN": 47}, "Huang_Rhys_factor": {"HSE06": 41.0, "DD-r²SCAN": 44.0, "HISS": 50.0, "r²SCAN": 23.0}}, {"charge": -2, "net_spin_μB": 1, "structure_in_HSE06": "One In lies on a 7-fold site of Hf, with 7 O at 2.06 to 2.68 Å. One Sr lies on a 7-fold site of Hf, with 7 O at 2.27 to 2.52 Å. Those two atoms are 3.84 Å apart.", "relaxation_energy_eV": {"HSE06": 4.28, "DD-r²SCAN": 4.41, "HISS": 4.71, "r²SCAN": 3.93}, "phonon_energy_meV": {"HSE06": 34, "DD-r²SCAN": 34, "HISS": 34, "r²SCAN": 30}, "Huang_Rhys_factor": {"HSE06": 120.0, "DD-r²SCAN": 130.0, "HISS": 130.0, "r²SCAN": 120.0}}], "electron_capture": {"reaction": "In_Hf–Sr_Hf(-1) + e⁻ → In_Hf–Sr_Hf(-2)", "centre": "repulsive", "energy_released_eV": {"HSE06": 4.0, "DD-r²SCAN": 4.58, "HISS": 4.26, "r²SCAN": 3.87}, "barrier_on_the_curves_eV": {"HSE06": 0.01, "DD-r²SCAN": 0.0, "HISS": 0.02, "r²SCAN": 0.0}, "Marcus's_barrier_eV": {"HSE06": 0.04, "DD-r²SCAN": 0.1, "HISS": 0.01}, "emitted_light_eV": {"DD-r²SCAN": 0.17}, "no_cross_section": "No usable electron–phonon coupling was obtained."}, "hole_capture": {"reaction": "In_Hf–Sr_Hf(-2) + h⁺ → In_Hf–Sr_Hf(-1)", "centre": "attractive", "energy_released_eV": {"HSE06": 1.72, "DD-r²SCAN": 2.0, "HISS": 2.32, "r²SCAN": 0.71}, "barrier_on_the_curves_eV": {"DD-r²SCAN": 0.07}, "Marcus's_barrier_eV": {"HSE06": 0.19, "DD-r²SCAN": 0.15, "HISS": 0.15}, "absorbed_light_that_frees_the_carrier_eV": {"DD-r²SCAN": 6.41}, "doubts_on_the_cross_section": "An attractive centre often captures much faster through its hydrogen-like states.", "direct_multiphonon_cross_section_at_300_K_cm²": {"HSE06": 7.5e-16, "DD-r²SCAN": 6.8e-15, "HISS": 1.7e-15, "r²SCAN": 3.7e-17}, "its_range_among_the_hybrids_in_decades": 1.0, "in_HSE06": {"coupling_eV_per_u½Å": 0.0056, "coupling_taken_at": "In_Hf–Sr_Hf(-1)", "Sommerfeld_factor_at_300_K": 30.0, "coefficient_at_300_K_cm³_per_s": 5e-09, "cross_section_cm²": {"150 K": 2.6e-16, "450 K": 1.3e-15}, "its_activation_energy_near_300_K_eV": 0.04}}, "agreement_between_methods": {"the_level_lies": {"in the gap's lower half": "HSE06, DD-r²SCAN, HISS and r²SCAN"}, "the_lower_barrier_on_the_curves_is": {"the electron's": "HSE06, DD-r²SCAN, HISS and r²SCAN"}, "the_electron's_capture_is": {"not inverted": "HSE06, HISS and r²SCAN", "inverted": "DD-r²SCAN"}, "the_hole's_capture_is": {"not inverted": "HSE06, DD-r²SCAN, HISS and r²SCAN"}, "range_of_λ_among_the_hybrids_as_percent_of_its_mean": 16}, "atoms_in_HSE06": {"orbital_that_takes_the_carrier": "By Löwdin's projections at x = 0.4 and one k-point, which can make like atoms differ, it has 45% on O1 (mostly p) and 43% on O2 (mostly p), and 1% on the half of the atoms that is furthest from the defect.", "bonds_and_near_distances_that_change_most_Å_from_-1_to_-2": ["O1–O2 1.456 → 2.111", "O1–Sr1 2.775 → 2.391", "O5–Sr1 3.198 → 3.482", "O1–Hf2 2.744 → 2.934", "Hf3–O2 2.294 → 2.138", "O12–Sr1 2.612 → 2.515"], "columns": "atom | place at x = 0, in Å from the defect's middle | move to x = 1, in Å | moments at x = 0 and 1, in μB | Bader charges likewise", "nearest_atoms": ["O1 | -0.85 0.12 -0.56 | 0.42 0.21 0.22 | 0.00 0.52 | -0.73 -1.02", "In1 | -0.98 -1.55 0.70 | -0.01 0.13 -0.12 | 0.00 0.00 | 2.02 2.03", "Sr1 | 1.65 1.13 0.10 | 0.11 0.08 -0.03 | 0.00 0.03 | 1.62 1.60", "O2 | -2.11 0.01 -1.28 | -0.14 -0.06 -0.05 | 0.00 0.40 | -0.76 -1.14", "O3 | 0.94 -2.22 0.70 | -0.05 -0.05 0.03 | 0.00 0.00 | -1.36 -1.36", "O4 | -2.17 -2.90 1.73 | 0.04 0.04 -0.03 | 0.00 0.00 | -1.38 -1.39", "Hf1 | -0.53 1.06 -2.42 | -0.04 -0.07 0.12 | 0.00 0.00 | 2.71 2.73", "O5 | -0.09 -0.43 2.29 | -0.07 -0.10 0.12 | 0.00 0.00 | -1.37 -1.36", "O6 | -1.71 -2.66 -0.97 | 0.02 -0.02 -0.02 | 0.00 0.00 | -1.39 -1.39", "O7 | 0.68 3.05 0.79 | 0.03 0.04 -0.01 | 0.00 0.00 | -1.35 -1.35", "O8 | -2.60 -0.12 1.48 | -0.01 0.01 0.00 | 0.00 0.00 | -1.40 -1.40", "O9 | 2.73 -0.24 1.60 | -0.02 -0.01 0.00 | 0.00 0.00 | -1.39 -1.40", "O10 | 1.11 2.02 -2.06 | -0.01 0.00 -0.02 | 0.00 0.00 | -1.35 -1.35", "O11 | 3.10 -0.32 -1.21 | 0.02 -0.01 -0.01 | 0.00 0.00 | -1.40 -1.40", "O12 | 3.54 2.53 -1.04 | 0.03 0.01 -0.02 | 0.00 0.00 | -1.40 -1.41", "Hf2 | -3.18 1.42 0.08 | 0.04 -0.05 -0.04 | 0.00 0.00 | 2.76 2.77", "Hf3 | -2.78 -1.72 -2.62 | 0.00 0.04 0.02 | 0.00 0.01 | 2.75 2.76"]}, "curves_in_HSE06": {"columns": "x | Q in u½Å | the cell's energy in eV above its own minimum, of In_Hf–Sr_Hf(-1) | of In_Hf–Sr_Hf(-2). Brackets mark a point that the curve leaves out, as one charge's electrons are changing their state there or before it, and a dash one that wasn't obtained.", "points": ["-0.49 | -2.11 | 2.657 | –", "-0.39 | -1.66 | 1.447 | –", "-0.28 | -1.18 | 0.635 | –", "-0.17 | -0.75 | 0.228 | (4.556)", "0.00 | 0.00 | 0.000 | 3.999", "0.20 | 0.86 | 0.204 | 2.381", "0.40 | 1.71 | 0.668 | 1.195", "0.60 | 2.57 | 1.219 | 0.476", "0.80 | 3.42 | 1.703 | 0.108", "1.00 | 4.28 | 2.037 | 0.000", "1.22 | 5.23 | (2.281) | 0.114", "1.52 | 6.49 | (2.593) | 0.568", "1.84 | 7.85 | – | 1.381", "2.17 | 9.29 | – | 2.666"]}, "host_crystal": {"primitive_cell_Å": ["5.1136 0.0000 -0.0068", "0.0000 5.1816 0.0000", "-0.8647 0.0000 5.2237"], "supercell_matrix": [[-1, 2, -1], [1, 2, 1], [2, -1, -1]], "nearest_image_Å": 12.4, "means_over_directions_in_r²SCAN": {"optical_permittivity": 4.55, "static_permittivity": 17.6, "mean_longitudinal_optical_phonon_meV": 83}, "masses_of_one_band_and_valley_in_HSE06": {"electron": {"density_of_states": 1.6, "harmonic_mean": 1.3}, "hole": {"density_of_states": 3.1, "harmonic_mean": 2.7}}}, "notes_on_the_results": {"notes_with_values_in_HSE06_unless_they_name_another_method": ["At the other charge's structure In_Hf–Sr_Hf(-1) has a lower electronic state than the one whose values are given: by 0.65 eV in HSE06 (net spin 2 μB), 0.76 eV in DD-r²SCAN (net spin 2 μB), 0.75 eV in HISS (net spin 2 μB) and 0.46 eV in r²SCAN (net spin 2 μB).", "In_Hf–Sr_Hf(-2) is never the lowest charge (a negative U), by at least 0.01 eV: -1 and -3 are equal at 1.71 eV from the valence band's edge.", "In r²SCAN the relaxation energy of In_Hf–Sr_Hf(-1) is from a calculated point that the curves leave out, where the carrier has partly spread. The extended curve passes above it, at 1.35 eV, since the spreading lowers that point and the extension can overshoot."]}, "run_times": ["HSE06 relaxation and search for lower electronic states in our DFT code, 3 runs (144 atoms): 33 to 40 s each on one H100.", "HSE06 in our DFT code: both charges' relaxations, the points of both curves, and the searches for lower electronic states (144 atoms): 265 s on one H100.", "HSE06 relaxation of the perfect supercell, and band edges in the primitive cell, in our DFT code (144 atoms): 19 s on one H200.", "HSE06 electron–phonon couplings with the band edges in our DFT code (144 atoms): 70 s on one H100.", "DD-r²SCAN in our DFT code: both charges' relaxations, the points of both curves, and the searches for lower electronic states (144 atoms): 358 s on one H100.", "DD-r²SCAN relaxation of the perfect supercell, and band edges in the primitive cell, in our DFT code (144 atoms): 17 s on one H200.", "HISS in our DFT code: both charges' relaxations, the points of both curves, and the searches for lower electronic states (144 atoms): 356 s on one H100.", "HISS relaxation of the perfect supercell, and band edges in the primitive cell, in our DFT code (144 atoms): 49 s on one H200.", "r²SCAN in our DFT code: both charges' relaxations, the points of both curves, and the searches for lower electronic states (144 atoms): 1,472 s on 32 vCPUs (AMD EPYC 9755).", "r²SCAN relaxation of the perfect supercell, and band edges in the primitive cell, in our DFT code (144 atoms): 20 s on 32 vCPUs (AMD EPYC)."]}